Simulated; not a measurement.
{"series": "Core levels after a step on amorphous SiO₂ with 4.1 OH per nm²: AlMe₃ monomer loses one Me after another, the first as it arrives from the gas", "what_changes": "the number of ligands already lost", "about": "These values are gathered from the members' own records, and the series may have further members that aren't given here. A pair of members is compared in the methods that have both. The methods disagree on it if two put it in opposite orders, each by more than any stated margin, and it's otherwise too close to tell if one is within that margin. Signs are counted likewise. A percentage is null where the mean size is within the margin. Agreement between methods doesn't show that they're right.", "quantities": [{"quantity": "Al 2p3/2 binding energy from the clean face's vacuum level, in eV", "methods_and_checks": ["Plane-wave PAW DFT in VASP 6.6.1, as the difference of total energies with and without a core hole, corrected on a surface for the hole's periodic images. Each functional takes the same structure, which r²SCAN+rVV10 in our DFT code relaxed, mostly from a learned potential's proposal. Each element's binding energies are tied to one measured line, so the functionals' agreement on their size shows little, and it's their changes between members that test them. The runs have a frozen core, and on our test molecules r²SCAN's 2p shifts of Al, Si, P and S were on average 6 to 7% larger than all-electron PySCF's, by up to 0.6 eV, and some metals' were off by as large a share or more. A small shift whose initial- and final-state parts nearly cancel can be off by a larger one. A member with unlike atoms of an element gives the sort that its note names. Unless the quantity names an element, that atom can be of another element from one member to the next, as the one that binds comes first. Outside metals each face has its own zero, its vacuum level, so a change of binding energy between faces includes that of their potentials, and spectra wouldn't show it as it stands. Members can differ in their site and coverage, and their own records have the known errors."], "members": [{"member": "1", "note": "2p3/2 of Al in CH3Al, bonded to C, and to 2 O of the surface; its sort is unchecked against measurements", "r²SCAN": 80.76, "HSE06": 80.77, "PBEsol": 80.64}, {"member": "2", "note": "2p3/2 of Al, bonded to 3 O of the surface; its sort is unchecked against measurements", "r²SCAN": 81.69, "HSE06": 81.73, "PBEsol": 81.49}], "agreement": {"margin": 0.1, "all methods": {"on_each_member's_sign": {"agree": 2, "disagree": 0}, "on_each_pair's_order": {"agree": 1, "disagree": 0}}, "HSE06 against r²SCAN": {"on_each_member's_sign": {"agree": 2, "disagree": 0}, "on_each_pair's_order": {"agree": 1, "disagree": 0}, "mean_difference": 0.025, "mean_absolute_difference_as_percent_of_the_mean_size": 0.0, "mean_absolute_difference_in_changes_between_members_as_percent_of_their_mean_size": 3.2}, "PBEsol against r²SCAN": {"on_each_member's_sign": {"agree": 2, "disagree": 0}, "on_each_pair's_order": {"agree": 1, "disagree": 0}, "mean_difference": -0.16, "mean_absolute_difference_as_percent_of_the_mean_size": 0.2, "mean_absolute_difference_in_changes_between_members_as_percent_of_their_mean_size": 8.6}}}, {"quantity": "shift from the substrate's own line, of a surface atom that the species has changed, in eV", "methods_and_checks": ["Plane-wave PAW DFT in VASP 6.6.1, as the difference of total energies with and without a core hole, corrected on a surface for the hole's periodic images. Each functional takes the same structure, which r²SCAN+rVV10 in our DFT code relaxed, mostly from a learned potential's proposal. Each element's binding energies are tied to one measured line, so the functionals' agreement on their size shows little, and it's their changes between members that test them. The runs have a frozen core, and on our test molecules r²SCAN's 2p shifts of Al, Si, P and S were on average 6 to 7% larger than all-electron PySCF's, by up to 0.6 eV, and some metals' were off by as large a share or more. A small shift whose initial- and final-state parts nearly cancel can be off by a larger one. A member with unlike atoms of an element gives the sort that its note names. Unless the quantity names an element, that atom can be of another element from one member to the next, as the one that binds comes first. Outside metals each face has its own zero, its vacuum level, so a change of binding energy between faces includes that of their potentials, and spectra wouldn't show it as it stands. Members can differ in their site and coverage, and their own records have the known errors."], "members": [{"member": "1", "note": "1s of surface O bonded to Si, and to Al of the species; its sort is unchecked against measurements", "r²SCAN": -0.51, "HSE06": -0.5, "PBEsol": -0.43}, {"member": "2", "note": "1s of surface O bonded to Si, and to Al of the species; the mean of 1 at -0.85 and 2 at -0.25 in r²SCAN; its sort is unchecked against measurements", "r²SCAN": -0.45, "HSE06": -0.42, "PBEsol": -0.39}], "agreement": {"margin": 0.1, "all methods": {"on_each_member's_sign": {"agree": 2, "disagree": 0}, "on_each_pair's_order": {"agree": 0, "disagree": 0, "too_close_to_tell": 1}}, "HSE06 against r²SCAN": {"on_each_member's_sign": {"agree": 2, "disagree": 0}, "on_each_pair's_order": {"agree": 0, "disagree": 0, "too_close_to_tell": 1}, "mean_difference": 0.02, "mean_absolute_difference_as_percent_of_the_mean_size": 4.2, "mean_absolute_difference_in_changes_between_members_as_percent_of_their_mean_size": null}, "PBEsol against r²SCAN": {"on_each_member's_sign": {"agree": 2, "disagree": 0}, "on_each_pair's_order": {"agree": 0, "disagree": 0, "too_close_to_tell": 1}, "mean_difference": 0.07, "mean_absolute_difference_as_percent_of_the_mean_size": 14.6, "mean_absolute_difference_in_changes_between_members_as_percent_of_their_mean_size": null}}}]}